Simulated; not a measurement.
{"material": "AuSn₄ with Pd on 1 of 4 Au sites and In on 2 of 16 Sn sites", "family": "alloyed compounds of solder joints and wire bonds", "design": {"compound": "AuSn4", "pad_additive": "Pd", "pad_percent": 30, "solder_additive": "In", "solder_percent": 10}, "formula": "Au3PdSn14In2", "started_from": "a measured structure of the plain compound (Journal of the Less Common Metals, 1984; Crystallography Open Database 1510307)", "space_group_of_that_start": "Aea2", "method": "r²SCAN, at 0 K, with the cell and atoms relaxed and without spin–orbit coupling", "check_against_measurements": {"summary": "For plain compounds the change of volume passed its check against diffraction, where differences between two missed by 1.6 percentage points (root mean square, 106 crystals), or 2.1 for those of Fe and Co (19). So did an additive's effect on it in alloys without Fe or Co, missing by 0.8 in 10 series. The heat was compared with calorimetry on 52 crystals, and on 11 additions, whose effects it missed by 3.7 kJ for each mole of atoms, against a bar of 2.5, and the energy above rivals is unchecked.", "properties": {"change of volume": {"bar": "missed, with an error in an additive's effect of 1.01 percentage points in alloys with Fe or Co, the only ones that missed, against a bar of 1 and 1.7 for predicting no change", "least_change_taken_as_resolved": "2.2 percentage points"}, "heat of reaction": {"bar": "missed, with an error in a change of 11 kJ for each mole of atoms, against a bar of 8 and 27 for predicting no change", "least_change_taken_as_resolved": "11.1 kJ/mol of atoms"}}}, "warnings": "The compound is in the lowest of the ordered structures that were tried, which isn't always the one that is known, and it may form only when hot or under pressure. Most measured compounds of Cu, Ni, Fe and Co give out more heat than is calculated, so a positive heat needn't mean that one doesn't form. The rivals are the elements and a list of binary compounds, calculated in the same way, with no solid solutions or ternary compounds. Phonons aren't tested.", "volume_change_on_forming_from_the_solid_elements_percent": -1.17, "heat_of_formation_kJ_per_mole_of_atoms": -12.88, "energy_above_its_rivals_kJ_per_mole_of_atoms": 2.67, "rivals_lowest_mixture_by_shares_of_the_atoms": {"Sn": 0.4, "AuIn2": 0.15, "AuSn2": 0.3, "PdSn2": 0.15}, "largest_move_of_an_atom_on_relaxing_angstrom": 0.12, "largest_strain_of_the_cells_shape_percent": 0.4, "passes_the_test_of_stability": true, "test_of_stability": "On relaxing, no atom moves by over 0.6 Å and the cell's shape strains by at most 12%. The crystal also lies at most 5 kJ for each mole of atoms above its rivals, or, if the compound without additives already lies above its own rivals, at most 5 kJ more than that.", "volume_cubic_angstrom_per_atom": 25.001, "density_g_per_cm3": 8.598, "structure_before_relaxing": {"cell_angstrom": [[6.7194, 0.0, 0.0], [3.1786, 8.6762, 0.0], [3.1786, -1.1584, 8.5985]], "symbols": ["Au", "Au", "Sn", "In", "Sn", "Sn", "Sn", "Sn", "Sn", "Sn", "Pd", "Au", "Sn", "Sn", "Sn", "Sn", "Sn", "In", "Sn", "Sn"], "fractional_positions": [[0.0, 0.0, 0.0], [0.0, 0.5, -0.0], [0.2416, 0.1913, 0.0274], [0.2416, 0.6879, 0.8518], [0.2416, 0.5274, 0.1913], [0.2416, 0.3518, 0.6879], [0.7182, 0.48695, 0.31815], [0.7182, 0.65395, 0.82275], [0.7182, 0.31815, 0.98695], [0.7182, 0.82275, 0.15395], [-0.0, 0.5, 0.5], [0.0, -0.0, 0.5], [0.2416, 0.6913, 0.5274], [0.2416, 0.1879, 0.3518], [0.2416, 0.0274, 0.6913], [0.2416, 0.8518, 0.1879], [0.7182, 0.98695, 0.81815], [0.7182, 0.15395, 0.32275], [0.7182, 0.81815, 0.48695], [0.7182, 0.32275, 0.65395]]}, "structure_after_relaxing": {"cell_angstrom": [[6.6953, 0.0123, 0.0139], [3.1827, 8.6846, 0.0217], [3.1825, -1.138, 8.6099]], "symbols": ["Au", "Au", "Sn", "In", "Sn", "Sn", "Sn", "Sn", "Sn", "Sn", "Pd", "Au", "Sn", "Sn", "Sn", "Sn", "Sn", "In", "Sn", "Sn"], "fractional_positions": [[-0.01606, 0.00362, 0.00441], [-0.01797, 0.50576, 0.00594], [0.24099, 0.19, 0.025], [0.24898, 0.68639, 0.853], [0.23726, 0.52727, 0.19659], [0.23849, 0.35863, 0.68627], [0.72966, 0.48307, 0.32487], [0.73295, 0.65104, 0.81031], [0.71959, 0.32021, 0.98644], [0.72615, 0.81833, 0.15255], [-0.01604, 0.50467, 0.50335], [-0.01413, 0.00209, 0.50225], [0.23813, 0.68317, 0.52503], [0.23491, 0.19772, 0.357], [0.24825, 0.02161, 0.68782], [0.24166, 0.85545, 0.18971], [0.72684, 0.98309, 0.81803], [0.71884, 0.15503, 0.32167], [0.73058, 0.81145, 0.48077], [0.72933, 0.32179, 0.64937]]}, "additives_sites": "One ordered arrangement, the lowest that the learned potential PET-MAD found on relaxing candidates. It also gave the starting volume.", "run_times": ["search of arrangements with the learned potential PET-MAD (20 atoms): 48 s on 16 vCPUs (AMD EPYC).", "r²SCAN relaxation of the cell, 2 runs (20 atoms): 298 to 1,398 s each on 16 vCPUs (AMD EPYC, Intel Xeon).", "r²SCAN bands in the DFT code (20 atoms): 203 s on 16 vCPUs (Intel Xeon)."]}